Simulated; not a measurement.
{"material": "amorphous Ga₂₆Sb₂₀Te₅₄", "nominal_atomic_percent": {"Ga": 26.0, "Sb": 20.0, "Te": 54.0}, "how_its_cells_were_made": "A learned potential (a NEP) cooled 6 melts of about 100 atoms (starting temperature 1200 K) at 0.7 K/ps, under 0.3 GPa, and another, PET-MAD, annealed them. VASP, in r²SCAN+rVV10 without spin, then relaxed each glass's atoms and volume at 0 K. The melts were cooled under a load, which was chosen to bring six trial glasses near their measured densities. So fast a quench leaves more disorder than a real glass has, and the composition may really crystallise or unmix.", "cell": "Number 2 of 6. One cell's values scatter about the glass's.", "atoms_in_the_cell": {"Ga": 26, "Sb": 20, "Te": 54}, "structure": {"method": "A learned potential's quench, last relaxed in r²SCAN+rVV10 by our DFT code.", "cubic_cell_side_angstrom": 15.013, "positions_angstrom": {"Ga": [[14.97, 9.34, 12.27], [5.9, 9.31, 10.65], [4.29, 7.75, 14.56], [11.95, 1.05, 2.57], [9.11, 12.52, 6.49], [13.79, 4.01, 0.83], [7.92, 9.61, 14.05], [14.79, 12.77, 1.64], [2.46, 1.77, 7.35], [9.37, 4.45, 8.67], [2.42, 13.55, 4.63], [3.68, 6.8, 3.43], [7.21, 6.05, 12.64], [9.39, 1.12, 4.55], [11.95, 10.89, 14.6], [14.57, 5.53, 13.0], [7.94, 0.69, 1.65], [5.7, 14.99, 5.17], [12.68, 12.68, 8.08], [0.04, 6.8, 5.86], [9.5, 9.27, 5.35], [3.38, 7.35, 11.28], [1.16, 12.38, 13.1], [7.26, 6.5, 1.73], [8.93, 13.62, 13.44], [2.14, 4.2, 1.09]], "Sb": [[11.05, 7.13, 13.7], [0.12, 13.75, 8.22], [2.13, 10.41, 6.63], [12.74, 1.68, 12.96], [12.07, 10.11, 5.24], [12.46, 9.91, 8.11], [2.37, 1.06, 11.38], [3.34, 0.13, 1.34], [11.43, 12.58, 10.43], [6.92, 6.49, 5.72], [8.35, 8.25, 7.57], [6.11, 0.9, 9.54], [3.46, 14.85, 8.95], [14.07, 2.63, 9.23], [5.37, 3.69, 9.4], [11.45, 5.33, 5.74], [3.6, 12.16, 10.04], [1.8, 9.53, 3.92], [10.13, 1.82, 11.66], [1.89, 1.0, 3.74]], "Te": [[1.12, 10.12, 14.43], [12.97, 7.23, 4.23], [9.19, 14.29, 10.81], [10.09, 9.13, 0.5], [3.53, 13.47, 12.55], [7.89, 0.92, 14.1], [4.68, 7.59, 9.06], [4.24, 2.2, 5.41], [13.48, 6.68, 0.13], [6.24, 8.79, 0.92], [13.21, 10.74, 1.85], [4.41, 12.98, 6.23], [11.55, 13.1, 5.72], [5.03, 2.14, 11.89], [8.11, 2.81, 3.08], [7.84, 4.14, 10.88], [5.5, 5.05, 2.95], [12.31, 9.4, 12.32], [12.63, 4.32, 11.69], [0.72, 3.42, 13.96], [9.63, 11.08, 8.78], [13.75, 5.06, 7.37], [10.57, 6.76, 8.42], [14.93, 1.19, 6.75], [11.42, 13.4, 14.15], [2.27, 11.94, 2.43], [7.63, 3.99, 6.74], [2.06, 3.47, 9.34], [8.98, 6.97, 3.8], [4.61, 5.64, 13.0], [0.71, 7.02, 11.15], [7.99, 0.03, 6.57], [4.55, 9.16, 4.1], [9.95, 14.27, 2.68], [7.05, 12.0, 14.02], [14.21, 0.25, 10.82], [0.07, 11.53, 10.84], [14.13, 14.74, 3.27], [2.38, 5.77, 5.46], [10.89, 2.22, 8.87], [4.25, 2.69, 0.68], [7.83, 11.16, 4.71], [8.18, 8.33, 11.72], [11.74, 2.19, 5.02], [8.44, 5.2, 14.79], [4.03, 9.58, 12.57], [6.34, 11.75, 9.73], [0.22, 14.28, 14.59], [0.3, 12.35, 5.72], [11.49, 2.82, 0.65], [2.28, 6.91, 1.08], [0.25, 4.08, 2.92], [5.87, 14.2, 2.63], [0.21, 8.69, 7.72]]}}, "density": {"method": "The volume that VASP's r²SCAN+rVV10 gave after the learned potential's quench.", "known_error": "It was about 4% under the measured density in 32 chalcogenide glasses and films.", "g_per_cm3": 5.47}, "thermal_conductivity": {"method": "Calculated by the harmonic theory of Allen and Feldman, in r²SCAN+rVV10 without spin, by our plane-wave PAW DFT code. That relaxed the cell's atoms again at its volume, to 0.003 eV/Å, and found its force constants by perturbation theory, at 420 eV and Γ. They were interpolated to 4×4×4 wavevectors, with the long-ranged forces of the Born charges. A mode's diffusivity sums its couplings to the others by the heat flux, and we gave that sum's delta function a Gaussian's standard deviation of 0.31 meV, which is four spacings of the lower half of the modes. The modes have Bose–Einstein statistics, and the structure is frozen at every temperature. Anharmonicity, the long free paths of sound waves, any electrons' heat and a film's interfaces are left out.", "known_error": "It usually reads low, and it failed its check on changes. For about 35 chalcogenide glasses and films at room temperature, it gave a median of about 0.75 of the measured value, and 0.6 to 1.15 for eight in ten. Most bulk selenides read about 0.7, as did Ge₂Sb₂Te₅, the best-measured film, while one laboratory's films and two Te-rich glasses mostly read high. It followed the changes among bulk Ge–Ga–Se glasses, but among like tellurides it did worse than assuming none. Other temperatures are unchecked, and many such glasses soften or crystallise below 600 K.", "at_300_k_w_per_m_k": 0.14, "along_x_y_and_z_at_300_k_w_per_m_k": [0.159, 0.137, 0.123], "by_temperature_w_per_m_k": {"100 K": 0.13, "150 K": 0.136, "200 K": 0.138, "250 K": 0.139, "300 K": 0.14, "400 K": 0.14, "500 K": 0.141, "600 K": 0.141}}, "dielectric_response": {"method": "Perturbation theory in r²SCAN+rVV10 by our DFT code, on one shifted k-point, with the ions' part from the harmonic modes at Γ. One soft mode can dominate that part in a cell.", "known_error": "These weren't checked against measurements, and defect levels in a quenched cell's gap can inflate them. In 99 chalcogenide cells the electronic constant was a median 6% above that of a method in VASP, and the static one 9%. In this cell, the program warned that the k-points may be too few for this response.", "electronic_dielectric_constant": 13.8, "static_dielectric_constant": 27.5, "mean_born_charges_e": {"Ga": 2.47, "Sb": 1.98, "Te": -1.92}}, "run_times": ["r²SCAN+rVV10 relaxation, perturbation theory with a field and Allen–Feldman sums in our DFT code (100 atoms): 4,132 s on 16 vCPUs (AMD EPYC)."]}